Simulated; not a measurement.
{"title": "A matched pair for the selective deposition of HfO₂: HfI₄, with hexyne as the inhibitor, on Ru(0001) and on HfO₂", "precursor": "HfI₄ [hafnium tetraiodide]", "inhibitor": "hexyne [3-hexyne]", "co-reactant": "H₂O [water]", "series": ["Selective deposition: each precursor, after hexyne [3-hexyne], on two surfaces. The first is bare Ru(0001), and the second is amorphous HfO₂ with 6.7 OH per nm²", "Selective deposition: HfI₄ [hafnium tetraiodide], after each inhibitor, on two surfaces. The first is bare Ru(0001), and the second is amorphous HfO₂ with 6.7 OH per nm²"], "method": "Plane-wave PAW DFT, on periodic slabs. Learned potentials quenched any glass and proposed the poses and paths, and r²SCAN+rVV10 refined the lowest, so it gives the structures, bond lengths and charges. The other functionals' energies are single points on those structures, with hybrids only where the slab has a gap. A lower pose or path may exist, and only a few sorts of first reaction were searched. On a layer those were up to three sorts at what is left of the surface, and one attack on the inhibitor.", "known_errors": "Such calculations failed our test of whether they predict a measured selectivity. A kinetic rule, which we fixed beforehand, turned their energies into a call of growth on one surface, on the other, or with no selectivity. It was right for 22 of 50 published cases (44%), where always saying “no selectivity” is right for 25. Of the 25 selective cases it got 6 and had 3 backwards, and it called 9 of the other 25 selective. Where all the functionals agreed it was right for 19 of 38. On 24 further cases it got 11, as does that same guess. This tests the slabs, the energies and that rule together, and says nothing of any one energy's accuracy. The simpler comparisons of rates that are given here weren't tested themselves, and neither they nor the methods' agreement should be read as a forecast of whether or where a film grows. Each surface is one small, ideal patch, which is taken to stay as it is. A rate is that of the most reactive site that was found, however scarce, so a face with few such sites can seem as reactive as one with many. Steps, grain boundaries, dirt, later reactions, the precursor's decomposition in the gas and the growth of nuclei are left out, so a ratio of first steps' rates isn't a film's selectivity. This method's transition states missed our check against measurements: r²SCAN+rVV10 put 18 of 19, mostly of small molecules on silicon and metals, lower against the gas than experiments do, and was off by 0.38 eV on average (76% of their mean size, or 3.7 decades in a rate at 250 °C), and rev-vdW-DF2 by 0.30 eV (59%). A second check judged r²SCAN+rVV10's mean errors by pass marks that we fixed beforehand. Its measurements are mostly of small molecules, and its desorptions mostly of weakly bound ones, near 200 K. The 55 free-energy barriers to desorption from metals were 22% off, mostly too high, which passes, but is no better than guessing one value for all (rev-vdW-DF2 was 30% off, mostly too low, and misses). Without Au and Ag r²SCAN+rVV10's error is 32%, which would miss. The 31 on bare oxides and graphite were 18% off, which passes (rev-vdW-DF2 was 29% off, and misses). The 20 prefactors of desorption were 1.5 decades off, mostly too high, which only just passes, but is no better than guessing one value for all. The 16 free-energy barriers to a first reaction on metals were 26% off, mostly too low, which misses (rev-vdW-DF2 was 26% off, mostly too low, and misses). The 14 free-energy barriers to a layer's decomposition on metals were 51% off, mostly too high, which misses, and is no better than guessing one value for all (rev-vdW-DF2 was 50% off, and misses). The worst was four times too high, in a perfect layer that left its fragments no free site, and 3 more layers gave no value. The 10 chances that a precursor reacts at a collision were 4.2 decades off, too high in 8, which misses, and is no better than guessing one value for all (rev-vdW-DF2 was 4.0 decades off, too high in 8, and misses). About half of those references are our estimates from the dose that saturates a face, whereas the calculation is for its best site. The 12 chances that H₂ or CH₄ reacts at a collision with a metal were 1.6 decades off, too high in 12, which passes (rev-vdW-DF2 was 1.0 decades off, too high in 10, and passes). The 43 full layers' densities were 27% off, which misses. On metals the outcome was right for 42 of 43 molecules that react on heating, and 18 of 27 that leave whole, which misses. Another 5 of its slowest cases hadn't ended. No rate was checked for a precursor of Mo, Ru or Hf, on a native oxide, or for any precursor on a layer.", "definitions": "Energies are electronic ones, in eV, with no zero-point term. A binding energy, a top and a reaction energy count from the surface and the molecule apart, and are negative where they lie lower. A reaction's top is its highest saddle, or what stands in for one, and its products may lie higher still. Its barrier is that top above the whole molecule's bound state, as it's given. No barrier was searched between that state and the gas or a path's start, so the desorption barrier is taken as the binding's size. A reaction's values are those of the site where its path was followed, and its product may lie lower at another. A table of the fastest reaction's rates takes each method's own fastest at each temperature. But on a layer each reaction's way in from the gas was followed too, and gives the top where it's the harder step. A layer's loss counts from the intact layer, with any co-reactant apart. It's that of one of the better-held molecules, so a weaker one may go sooner, and the last ones later. A method that has no value for it is given r²SCAN+rVV10's in the fates. Those and the uptakes are a freshly dosed layer's, before any co-reactant. A star marks what is bound to the surface, and ·H a molecule or ligand that has taken up a hydrogen.", "rates": {"about": "Rates are by transition-state theory, from each named method's energies on r²SCAN+rVV10's structures, with a value for each temperature. The spread is the range of the methods' logarithms. rev-vdW-DF2 and optB88-vdW are close kin, so their agreement shows little. Gases are ideal, with their translation, rigid rotation, symmetry number and spin. Calculated vibrations are r²SCAN+rVV10's harmonic ones, of the whole molecule and of the surface's light atoms that it engages. A small imaginary one counts as real, and any under 50 cm⁻¹ is raised to that. Vibrations from the clean face are r²SCAN+rVV10's harmonic ones for the same sort of state without the inhibitor, so they leave out any entropy that crowding takes. Estimated vibrations come from a rule of ours, which turns a gas's rigid motions into soft vibrations and is fitted to calculated ones, so their prefactors are only typical ones. On 919 calculated states, most of them outside that fit, it misses the free energy's thermal part by 12% on average (about 13-fold in a rate at 280 °C), and by far more with bulky ligands, so it's shifted to match a like calculated state where there is one. Every site is taken to cover 0.2 nm², to match the calculated one, to ignore its neighbours and to trap each molecule that strikes it while it's empty. Desorption follows from that by detailed balance. “At once” marks a constant over kT/h, about 10¹³ s⁻¹, where this theory fails and no spread is given. A reaction's rate is how fast an unreacted site is converted for good, if that were its only reaction. A product can fall back until its by-product leaves, or until a further step uses it up, which is assumed to take a second. Only the time that a site spends unreacted is counted, unless a reaction's note says otherwise, so a rate can exceed that step's. A layer's group that leaves as a molecule counts as lost only once it's in the gas. An H atom that splits off an arriving molecule on a metal is assumed not to return. The rate includes the wait for a molecule, so it can't exceed the collisions, and methods that all reach that limit may still differ on the barrier. Tunnelling, other conformers and a weakly bound molecule's free gliding are left out, so the spread isn't the whole error. These are single steps on an ideal face, and not rates of growth.", "celsius": [150, 250, 350], "pressures_Pa": {"precursor": 10, "inhibitor": 100, "co-reactant": 100}}, "surfaces": {"Ru(0001)": {"is": "bare Ru(0001)", "work_function_eV": {"r²SCAN+rVV10": 5.15}}, "HfO₂": {"is": "amorphous HfO₂ with 6.7 OH per nm²", "note": "This is one patch of 1.2 nm² of one glass, whose sites differ from each other and from other patches'.", "slab's_band_edges_from_the_vacuum_eV": {"r²SCAN+rVV10": {"highest_filled": -5.69, "lowest_empty": -1.4}, "HSE06-D3(BJ)": {"highest_filled": -6.39, "lowest_empty": -1.07}}}}, "precursor_on_the_clean_surfaces": {"Ru(0001)": {"cell": "1.01 nm², 64 atoms before the gas, 3×3 k-points and 510 eV", "whole_molecule": {"held_by": "4 bonds between its Hf and the face's Ru and 10 bonds between its I and the face's Ru", "shortest_distances_Å": {"its Hf to the face's Ru": 2.44, "its I to the face's Ru": 2.74}, "its_most_stretched_bond": "Hf–I, by 19%", "bader_charge_of_the_bound_molecule_e": 0.06, "binding_energy_eV": {"r²SCAN+rVV10": -5.67, "rev-vdW-DF2": -5.01, "optB88-vdW": -4.68, "spread": "0.99 eV (17%)"}, "vibrations": "calculated", "desorption": {"log10_prefactor_per_second_at_250_C": 17.5, "log10_rate_constant_per_second": {"r²SCAN+rVV10": [-48.7, -36.0, -27.4], "rev-vdW-DF2": [-40.9, -29.7, -22.1], "optB88-vdW": [-36.9, -26.5, -19.4], "spread": [11.8, 9.5, 8.0]}}}, "fastest_reaction_by_r²SCAN+rVV10_at_250_C": {"equation": "HfI₄ → HfI₃* + I*", "doubts": ["Some of these results are doubtful; see the notes after them."], "sort": "scission of its Hf–I bond", "lengths_at_its_top_Å": {"Hf–I, parting": 3.47}, "bader_charge_of_the_gas's_atoms_at_its_end_e": 0.1, "reaction_energy_eV": {"r²SCAN+rVV10": -5.75, "rev-vdW-DF2": -5.07, "optB88-vdW": -4.72, "spread": "1.03 eV (18%)"}, "vibrations": "calculated", "log10_prefactor_per_second_at_250_C": 12.1, "notes_on_the_results": {"doubts": ["By r²SCAN+rVV10 at 250 °C its product mostly falls back, so its rate rests on the assumed further step, and would be higher if that is quicker, as when its parts move apart on the metal or one of them desorbs.", "Its reaction energy is that of a lower form of the product, to which no way was calculated."]}}}, "HfO₂": {"cell": "1.19 nm², 105 atoms before the gas, 1×1 k-points and 540 eV", "whole_molecule": {"held_by": "2 bonds between its Hf and the face's O, 1 bond between its I and the face's Hf and 1 hydrogen bond between its I and the face's H", "shortest_distances_Å": {"its Hf to the face's O": 2.12, "its I to the face's Hf": 3.34, "its I to the face's H": 2.65}, "its_most_stretched_bond": "Hf–I, by 9%", "bader_charge_of_the_bound_molecule_e": -0.06, "binding_energy_eV": {"r²SCAN+rVV10": -2.93, "rev-vdW-DF2": -2.4, "optB88-vdW": -2.66, "HSE06-D3(BJ)": -3.43, "ωB97M-V": -3.24, "spread": "1.03 eV (35%)"}, "vibrations": "calculated", "desorption": {"log10_prefactor_per_second_at_250_C": 18.2, "log10_rate_constant_per_second": {"r²SCAN+rVV10": [-15.3, -8.9, -4.6], "rev-vdW-DF2": [-9.0, -3.8, -0.3], "optB88-vdW": [-12.1, -6.3, -2.4], "HSE06-D3(BJ)": [-21.3, -13.7, -8.6], "ωB97M-V": [-19.0, -11.9, -7.1], "spread": [12.3, 9.9, 8.3]}}}, "fastest_reaction_by_r²SCAN+rVV10_at_250_C": {"equation": "O–H* + HfI₄ → O–HfI₃* + HI", "sort": "exchange of its I with the face's O–H", "lengths_at_its_top_Å": {"O–H, parting": 1.58, "H–I, forming": 1.71, "Hf–O, forming": 1.9}, "reaction_energy_with_the_by_product_in_the_gas_eV": {"r²SCAN+rVV10": -1.89, "rev-vdW-DF2": -1.6, "optB88-vdW": -1.78, "HSE06-D3(BJ)": -2.25, "ωB97M-V": -2.11, "spread": "0.65 eV (34%)"}, "desorption_barrier_of_the_by_product_eV": {"r²SCAN+rVV10": 0.52, "rev-vdW-DF2": 0.42, "optB88-vdW": 0.55, "HSE06-D3(BJ)": 0.69, "ωB97M-V": 0.59, "spread": "0.27 eV (52%)"}, "vibrations": "calculated and estimated", "log10_prefactor_per_second_at_250_C": 12.4}, "other_reactions": [{"equation": "HfI₄ → HfI₃* + I*", "r²SCAN+rVV10": {"reaction_energy_eV": -2.54}, "notes_on_the_results": {"doubts": ["At 250 °C its product mostly falls back."]}}]}}, "inhibitor_on_the_clean_surfaces": {"Ru(0001)": {"cell": "1.01 nm², 64 atoms before the gas, 3×3 k-points and 510 eV", "whole_molecule": {"held_by": "6 bonds between its C and the face's Ru", "shortest_distances_Å": {"its C to the face's Ru": 2.1}, "its_most_stretched_bond": "C–C, by 18%", "bader_charge_of_the_bound_molecule_e": -0.62, "binding_energy_eV": {"r²SCAN+rVV10": -3.57, "rev-vdW-DF2": -3.21, "optB88-vdW": -3.04, "spread": "0.53 eV (15%)"}, "vibrations": "calculated", "desorption": {"log10_prefactor_per_second_at_250_C": 18.8, "log10_rate_constant_per_second": {"r²SCAN+rVV10": [-23.7, -15.5, -10.0], "rev-vdW-DF2": [-19.3, -12.0, -7.1], "optB88-vdW": [-17.3, -10.4, -5.7], "spread": [6.4, 5.1, 4.3]}}}, "fastest_reaction_by_r²SCAN+rVV10_at_250_C": {"equation": "hexyne → C₆H₉* + H*, by C–H scission", "doubts": ["Some of these results are doubtful; see the notes after them."], "sort": "scission of one of its C–H bonds", "lengths_at_its_top_Å": {"C–H, parting": 1.59}, "bader_charge_of_the_gas's_atoms_at_its_end_e": -0.98, "reaction_energy_eV": {"r²SCAN+rVV10": -3.83, "rev-vdW-DF2": -3.44, "optB88-vdW": -3.21, "spread": "0.62 eV (16%)"}, "vibrations": "calculated", "log10_prefactor_per_second_at_250_C": 13.2, "notes_on_the_results": {"doubts": ["By r²SCAN+rVV10 at 250 °C its H could return within a second, so its rate holds only if that H is carried off.", "Its reaction energy is that of a lower form of the product, to which no way was calculated."]}}}, "HfO₂": {"cell": "1.19 nm², 105 atoms before the gas, 1×1 k-points and 540 eV", "whole_molecule": {"held_by": "no bond or hydrogen bond, going by distances", "shortest_distances_Å": {"its C to the face's Hf": 2.91}, "bader_charge_of_the_bound_molecule_e": 0.02, "binding_energy_eV": {"r²SCAN+rVV10": -0.95, "rev-vdW-DF2": -0.77, "optB88-vdW": -1.01, "HSE06-D3(BJ)": -1.05, "ωB97M-V": -1.04, "spread": "0.28 eV (29%)"}, "vibrations": "calculated", "desorption": {"log10_prefactor_per_second_at_250_C": 17.0, "log10_rate_constant_per_second": {"r²SCAN+rVV10": [6.9, 8.8, 10.1], "rev-vdW-DF2": [9.0, 10.6, 11.6], "optB88-vdW": [6.2, 8.3, 9.6], "HSE06-D3(BJ)": [5.7, 7.9, 9.3], "ωB97M-V": [5.9, 8.0, 9.4], "spread": [3.3, 2.7, 2.3]}}}, "fastest_reaction_by_r²SCAN+rVV10_at_250_C": {"equation": "O–H* + hexyne → O–(hexyne·H)*", "doubts": ["Some of these results are doubtful; see the notes after them."], "sort": "addition of the face's O–H across its C≡C bond", "lengths_at_its_top_Å": {"O–H, parting": 0.99, "O–H, forming": 1.73, "O–C, forming": 2.08}, "bader_charge_of_the_gas's_atoms_at_its_end_e": 0.55, "reaction_energy_eV": {"r²SCAN+rVV10": -1.93, "rev-vdW-DF2": -1.78, "optB88-vdW": -1.92, "HSE06-D3(BJ)": -2.05, "ωB97M-V": -1.83, "spread": "0.27 eV (14%)"}, "vibrations": "calculated", "log10_prefactor_per_second_at_250_C": 10.8, "notes_on_the_results": {"doubts": ["Its top is that of an earlier step, on the one way that DFT traced back from its path's start, and another way might be lower."]}}}}, "inhibitor_layers": {"Ru(0001)": {"form": "a layer of C₆H₉ from hexyne, held by C–Ru bonds (hexyne → C₆H₉* + ½ H₂)", "molecules_in_the_cell": 5, "molecules_per_nm2": 3.2, "height_Å": 4.8, "bonds_to_the_face": {"C–Ru": {"for_each_molecule": 6.4, "mean_Å": 2.18}}, "share_of_the_face_hidden_from_above": 0.94, "widest_opening_from_above_Å": 0.9, "widest_opening_with_one_missing_Å": 1.8, "energy_of_adding_the_first_eV": {"r²SCAN+rVV10": -3.16, "rev-vdW-DF2": -2.88, "optB88-vdW": -2.71, "spread": "0.45 eV (14%)"}, "loss_by_H₂O": {"equation": "C₆H₉* + H₂O → hexyne + OH*", "doubts": ["Some of these results are doubtful; see the notes after them."], "note": "In r²SCAN+rVV10 its top is crossed far faster than this, and the rate is set by the escape of what leaves.", "reaction_energy_with_the_by_product_adsorbed_eV": {"rev-vdW-DF2": -0.41, "optB88-vdW": -0.51}, "reaction_energy_with_the_by_product_in_the_gas_eV": {"r²SCAN+rVV10": 2.18, "rev-vdW-DF2": 2.01, "optB88-vdW": 1.82, "spread": "0.36 eV (17%)"}, "the_same_with_the_product_settled_to_a_lower_form_which_the_rates_do_not_use_eV": {"r²SCAN+rVV10": 1.91, "rev-vdW-DF2": 1.73, "optB88-vdW": 1.55, "spread": "0.36 eV (19%)"}, "vibrations": "calculated", "notes_on_the_results": {"doubts": ["A stretch of its way has no located saddle, and a higher one may lie there.", "The layer is crowded, in that its weakest molecule gains 1.7 eV less than a lone one in r²SCAN+rVV10. Any one molecule's loss can relieve that, so a fast loss may only thin the layer."]}}}, "HfO₂": {"no_layer": "No layer was built, since by r²SCAN+rVV10 the whole molecule leaves within a second even at 100 °C, and no reaction that was found would leave a lasting product within an hour at 1 kPa and up to 400 °C."}}, "precursor_on_a_full_layer": {"Ru(0001)": {"cell": "1.57 nm², with 175 atoms in the slab and its layer, 2×2 k-points and a cutoff of 510 eV", "whole_molecule": {"held_by": "no bond or hydrogen bond, going by distances", "shortest_distances_Å": {"its Hf to an inhibitor's H": 3.06}, "height_of_its_Hf_above_the_undisturbed_layer's_highest_heavy_atom_Å": 3.0, "bader_charge_of_the_bound_molecule_e": 0.02, "binding_energy_eV": {"r²SCAN+rVV10": -0.59, "rev-vdW-DF2": -0.51, "optB88-vdW": -0.73, "spread": "0.22 eV (37%)"}, "vibrations": "estimated", "desorption": {"log10_rate_constant_per_second": {"r²SCAN+rVV10": [12.1, "at once", "at once"], "rev-vdW-DF2": ["at once", "at once", "at once"], "optB88-vdW": [10.5, 11.9, 12.8]}}}, "reactions": "No attack on the inhibitor was searched, since none of the usual sorts suits it and this precursor. The products of scission of its Hf–I bond didn't keep their bonds as DFT relaxed them."}}, "precursor_on_a_layer_with_one_molecule_missing": {"Ru(0001)": {"cell": "1.57 nm², with 160 atoms in the slab and its layer, 2×2 k-points and a cutoff of 510 eV", "not_searched": ["No attack on the inhibitor was searched, since none of the usual sorts suits it and this precursor."], "whole_molecule": {"held_by": "no bond or hydrogen bond, going by distances", "shortest_distances_Å": {"its I to an inhibitor's H": 3.19}, "height_of_its_Hf_above_the_undisturbed_layer's_highest_heavy_atom_Å": 3.0, "bader_charge_of_the_bound_molecule_e": 0.03, "binding_energy_eV": {"r²SCAN+rVV10": -0.56, "rev-vdW-DF2": -0.47, "optB88-vdW": -0.66, "spread": "0.19 eV (34%)"}, "vibrations": "estimated", "desorption": {"log10_rate_constant_per_second": {"r²SCAN+rVV10": [12.5, "at once", "at once"], "rev-vdW-DF2": ["at once", "at once", "at once"], "optB88-vdW": [11.2, 12.5, "at once"]}}}, "other_reactions": [{"doubts": ["Some of these results are doubtful; see the notes after them."], "r²SCAN+rVV10": {"reaction_energy_eV": -2.04}, "notes_on_the_results": {"doubts": ["Its top is a constrained structure, and no saddle.", "At 250 °C its product mostly returns to that minimum, so that wait rests on the assumed further step, and would be shorter if that is quicker.", "Its top is a structure with the whole precursor held where its way in between the inhibitors was hardest in the learned potential. That top, and so the barrier, are those of getting in between the inhibitors, and not of the change in bonds.", "The search moved inhibitors by up to 2.3 Å across the face, and the energies include that. No barrier to those moves was calculated, so the layer may block more than this shows.", "Other bonds changed too, or an inhibitor was pushed up, and the energies include that."]}}], "notes_on_the_results": {"doubts": ["The whole precursor binds more strongly once it has entered between the inhibitors, which is listed as a reaction."]}}}, "comparison": {"about": "These are calculated steps on ideal slabs, and no forecast of whether or where a film grows, even where the methods agree. A rule that we built on such steps called 22 of 50 published cases of selective deposition rightly (44%), where always saying “no selectivity” gets 25. What follows comes from the same states as the rates above. The precursor's uptake is how often an empty site gains it for at least a second. Where the bound molecule stays that long, every collision is assumed to count, less any that a calculated saddle before that state turns back. Otherwise it's the collisions times the chance of its likeliest reaction that leaves its central atom there. It has a range where a product can fall back or carry that atom off, or where the whole molecule, if it ignored its neighbours, would fill most sites but leaves within a second, as the further step that uses that state up takes a second or no time. Where r²SCAN+rVV10 has a by-product leave within that second, its calculated exit is the further step, and gives no range. By our own criterion the inhibitor stays where a lone molecule takes the layer's form within 100 s at 100 Pa, and then can't return to the gas within a second. A form that loses an H to a metal, or an acidic one to a bare metallic nitride's N or a metal's adsorbed O (whose hop to the metal is assumed), stays instead unless it's over 0.2 eV uphill in free energy, with that H adsorbed or gone as H₂ at 0.1 Pa, and always where we lack the H's energy. The layer is then taken to be complete, unless heat removes one of its molecules, or takes one over the top of a scission on a metal (other than a β hydrogen's), within a second, which may only thin it, and the precursor then has no rate. Nor has it where a form that wouldn't last crosses such a top, or loses one of two fragments other than H, sooner than it returns to the gas. Otherwise, where no form stays the surface is taken to be clean, though a few molecules may still break there, and where only another form does, whose layer wasn't calculated, the precursor has no rate. A layer is full by our own cut-off on what a further molecule gains, and a missing molecule's site is as it was before the inhibitor came. Further bonds, cross-links and reactions of a molecule's leftover ligands are left out, and only a few sorts of loss were searched. A form that has given off a by-product is assumed not to return, though on a hydroxylated oxide it might, by taking a neighbouring OH's proton.", "the_inhibitor's_fate": {"Ru(0001)": {"note": "These leave out its decomposition, which has no calculated rate.", "r²SCAN+rVV10": ["stays unless it decomposes", "stays unless it decomposes", "stays unless it decomposes"], "rev-vdW-DF2": ["stays unless it decomposes", "stays unless it decomposes", "stays unless it decomposes"], "optB88-vdW": ["stays unless it decomposes", "stays unless it decomposes", "stays unless it decomposes"]}, "HfO₂": {"r²SCAN+rVV10": ["reacts too slowly to stay", "reacts too slowly to stay", "reacts too slowly to stay"], "rev-vdW-DF2": ["reacts too slowly to stay", "reacts too slowly to stay", "reacts too slowly to stay"], "optB88-vdW": ["reacts too slowly to stay", "reacts too slowly to stay", "reacts too slowly to stay"], "HSE06-D3(BJ)": ["reacts too slowly to stay", "reacts too slowly to stay", "reacts too slowly to stay"], "ωB97M-V": ["reacts too slowly to stay", "reacts too slowly to stay", "reacts too slowly to stay"]}}, "log10_of_the_precursor's_uptake_on_Ru(0001)_over_that_on_HfO₂": {"without the inhibitor": {"r²SCAN+rVV10": [0.0, 0.0, 0.0], "rev-vdW-DF2": [0.0, 0.0, 0.0], "optB88-vdW": [0.0, 0.0, 0.0], "spread": [0.0, 0.0, 0.0]}}, "at_250_C": {"the inhibitor": "By r²SCAN+rVV10, on Ru(0001) the inhibitor stays unless it decomposes, and on HfO₂ it reacts too slowly to stay. On Ru(0001) one more molecule would still lower the free energy, by about 0.1 eV, so a real layer may be denser, and may block better. On Ru(0001) no rate is given for the layer's loss by heat.", "without the inhibitor": "By r²SCAN+rVV10, on Ru(0001) the precursor binds by 5.7 eV and stays, and is assumed to be taken up at every collision, which is an upper limit, as any barrier on its way in is left out. On HfO₂ the precursor binds by 2.9 eV and stays, and is assumed to be taken up at every collision, which is an upper limit, as any barrier on its way in is left out. Its calculated uptake is within tenfold on the two by all 3 methods. It's over 1 s⁻¹ on both by all 3 methods."}}, "run_times": {"about": "Measured hours of all the calculations that this pair draws on, most of which other records share. A card is a GPU.", "programs": ["dft", "dft", "PET-MAD-S 1.6.0", "dft-python", "simple-dftd3 1.7"], "r²SCAN+rVV10": {"core_hours": 863.49, "card_hours": 0.07}, "rev-vdW-DF2": {"core_hours": 144.46}, "optB88-vdW": {"core_hours": 154.43}, "HSE06-D3(BJ)": {"core_hours": 4.64, "card_hours": 0.12}, "ωB97M-V": {"core_hours": 13.1, "card_hours": 0.27}, "searches, and other runs": {"core_hours": 353.49, "card_hours": 0.15}}}